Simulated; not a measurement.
{"formula": "Ca2AgZn2P3", "space_group": "P6_3/mmc", "property": "Bader charges", "method": {"name": "r²SCAN, with Bader's analysis of the density", "program": "our DFT code", "known_error": "In our tests on over 100 crystals, our DFT code's and VASP's mean charges of an element differed by 0.01 e in the median, and by about 0.3 e at most, in perchlorates, where our DFT code's match a calculation with all the electrons."}, "notes": ["Sites are numbered by element in the order of the structure's list, and are given only where an element's atoms differ by 0.05 e or more.", "A Bader charge is not an oxidation state: in a salt it's usually smaller, and in an alloy it also counts how the atoms share the space.", "Our own script averages the atoms' charges, and gives any maximum of the density on a bond between two like atoms of a non-metal or metalloid to those atoms.", "Electrons between the atoms, as in an electride, count as an atom's unless the density has a maximum there."], "caution": "The crystal's structure or ground state is in some doubt; see the notes after the results.", "values": {"mean_charges_e": {"Ca": 1.45, "Ag": -0.27, "Zn": 0.63, "P": -1.3}, "charges_of_unlike_sites_e": {"P1": -1.18, "P2": -1.36}, "mean_basin_volumes_Å3": {"Ca": 13.6, "Ag": 20.6, "Zn": 14.8, "P": 27.4}}, "structure": {"cell": {"a": 4.161, "c": 21.27}, "sites": [["Ca", "4e", 0, 0, 0.1566], ["Ag", "2c", "1/3", "2/3", 0.25], ["Zn", "4f", "1/3", "2/3", 0.5426], ["P", "2d", "1/3", "2/3", 0.75], ["P", "4f", "1/3", "2/3", 0.0742]], "relaxed_in": "r²SCAN", "starting_structure": "a calculated one, made by putting other elements into a structure from the Materials Project or the Crystallography Open Database and relaxing it with the learned potential PET-OMat"}, "ground_state": {"method": "r²SCAN", "program": "our DFT code", "energy_above_hull_meV_per_atom": 39, "magnetic_order": "none"}, "notes_on_the_results": {"notes": ["The remaining notes are on the crystal's structure and ground state.", "The ground state's bands, in r²SCAN, touch or overlap only slightly, and that functional can close a real gap."]}, "run_times": {"this_property": ["Our DFT code, r²SCAN single point with Bader charges (16 atoms, 432 k-points): 7 s on 16 vCPUs (AMD EPYC)."]}}